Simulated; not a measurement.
{"formula": "WOCl4", "space_group": "I4", "property": "Seebeck coefficient against doping and temperature", "of": {"carriers": "holes"}, "method": {"name": "Boltzmann equation at a constant relaxation time, on HSE06's bands with spin–orbit coupling, as our own script fitted them to its levels and r²SCAN's", "program": "The DFT code and BoltzTraP2 26.3.1", "known_error": "In our only tests with gaps over 1 eV in r²SCAN, on three oxides and TiCoSb, whose gaps reach 2.2 eV, it fell short of all 14 measured coefficients, typically by a third."}, "notes": ["BoltzTraP2 interpolated the bands from 65 k-points that symmetry leaves distinct, and misses further points near the edges by about 3 meV.", "Each mass is that of one parabolic band with as many holes and the same conductivity or Seebeck coefficient.", "The values without an axis are for grains of all orientations side by side.", "While one sign of carrier conducts, the coefficient depends on how the relaxation time changes with energy, and not on its length. The second set of values has scattering in proportion to the density of states, which in doped crystals missed measurements by more, nearly always falling short, and sometimes had the wrong sign.", "Doping only moves the Fermi level in the static crystal's bands, which is crude at 10²¹ per cm³. Phonon drag and polarons are left out, and whether the crystal can be so doped or so heated isn't calculated.", "The remaining notes are on the crystal's structure and ground state.", "The gap of a halide in r²SCAN+rVV10 is typically 25 to 35% too narrow, by our tests."], "caution": "Some of these results are doubtful; see the notes after them.", "structure": {"cell": {"a": 8.429, "c": 3.901}, "sites": [["W", "2a", 0, 0, 0], ["O", "2a", 0, 0, 0.4438], ["Cl", "8c", 0.0705, 0.7396, 0.9256]], "relaxed_in": "r²SCAN+rVV10", "starting_structure": "a measured one from the Crystallography Open Database"}, "values": {"net_doping_per_cm3": [1e+18, 1e+19, 1e+20, 1e+21], "seebeck_coefficient_microvolt_per_K": {"300 K": [803, 604, 406, 206], "600 K": [844, 646, 447, 248], "900 K": [897, 699, 501, 304]}, "seebeck_coefficient_with_scattering_by_density_of_states_microvolt_per_K": {"300 K": [763, 565, 368, 180], "600 K": [864, 666, 468, 274], "900 K": [924, 726, 528, 332]}, "seebeck_coefficient_by_axis_microvolt_per_K": {"a": {"300 K": [802, 603, 405, 205], "600 K": [842, 644, 445, 246], "900 K": [893, 695, 497, 300]}, "c": {"300 K": [810, 612, 414, 215], "600 K": [856, 658, 460, 261], "900 K": [921, 723, 525, 330]}}, "conductivity_over_relaxation_time_1e18_per_ohm_m_s": {"300 K": [0.0028, 0.028, 0.28, 2.6], "600 K": [0.0018, 0.018, 0.17, 1.7], "900 K": [0.0014, 0.014, 0.14, 1.4]}, "conductivity_over_relaxation_time_by_axis_1e18_per_ohm_m_s": {"a": {"300 K": [0.0037, 0.037, 0.37, 3.5], "600 K": [0.0023, 0.023, 0.23, 2.2], "900 K": [0.0019, 0.019, 0.19, 1.8]}, "c": {"300 K": [0.001, 0.01, 0.1, 0.95], "600 K": [0.00067, 0.0067, 0.067, 0.64], "900 K": [0.0006, 0.006, 0.06, 0.59]}}, "fermi_level_below_the_valence_band_top_eV": {"300 K": [-0.19, -0.13, -0.07, 0.0], "600 K": [-0.43, -0.31, -0.19, -0.06], "900 K": [-0.67, -0.5, -0.32, -0.13]}, "conductivity_mass_in_electron_masses": {"300 K": [10, 10, 10, 11], "600 K": [16, 16, 16, 17], "900 K": [19, 19, 20, 20]}, "seebeck_mass_in_electron_masses": {"300 K": [11, 11, 11, 10], "600 K": [7.5, 7.5, 7.5, 7.2], "900 K": [7.6, 7.6, 7.6, 7.6]}, "highest_power_factor_over_relaxation_time_1e10_W_per_m_K2_s": {"300 K": 11, "600 K": 10, "900 K": 13}, "doping_at_that_power_factor_per_cm3": {"300 K": 1e+21, "600 K": 1e+21, "900 K": 1e+21}, "seebeck_coefficient_at_that_power_factor_microvolt_per_K": {"300 K": 206, "600 K": 248, "900 K": 304}, "gap_of_these_bands_eV": 2.86}, "ground_state": {"method": "r²SCAN+rVV10", "program": "dft", "energy_above_hull_meV_per_atom": 0, "magnetic_order": "none"}, "notes_on_the_results": {"notes": ["The holes are so heavy that they may hop rather than move in bands, which the calculation assumes.", "The bands are r²SCAN's, corrected by a fit to HSE06's own levels at 57 k-points. Near the edges the fit misses a point that is left out of it by about 2 meV, on average.", "The bands have a gap of 2.86 eV, against a gap of 2.08 eV in r²SCAN with spin–orbit coupling.", "Within 0.3 eV of their top, the valence bands have maxima at a point near k = (0.03, 0.66, 0) (one valley, in one spin–orbit branch), at the zone-boundary point k = (1, 0, 0) (one valley, in one spin–orbit branch, 0.02 eV lower), at Γ (one valley, 0.04 eV lower), at Γ (one valley, 0.16 eV lower) and further off at other points. Here k is in the reciprocal axes of the conventional cell. Valleys with a barrier of under 15 meV between them count as one. Where the coupling parts the spins, a valley that is named for a point may lie beside it.", "The highest power factor is sought among the dopings of 10¹⁷ to 10²¹ per cm³ that give the coefficient the carriers' own sign, and leave the Fermi level within 0.5 eV of the gap. At 300, 600 and 900 K it is still rising at one of those limits.", "The remaining notes are on the crystal's structure and ground state.", "Learned potentials relaxed some other structures of this formula and put them higher, and DFT didn't calculate them, so one may still be lower."]}, "run_times": {"this_property": ["r²SCAN single point, 2 runs (6 atoms): 6 s (81 k-points) and 10 s (320 k-points) on 4 vCPUs (AMD EPYC).", "r²SCAN single point with band energies, 3 runs (6 atoms, 81 k-points): from 7 s (bands at 13 k-points) to 10 s (bands at 80 k-points) on 4 vCPUs (AMD EPYC), summing to 25 s.", "r²SCAN+SOC single point with band energies, 2 runs (6 atoms, 81 k-points): 8 s (bands at 50 k-points) and 9 s (bands at 55 k-points) on 16 vCPUs (AMD EPYC).", "r²SCAN+SOC single point with band energies, 2 runs (6 atoms, 81 k-points): 9 s (bands at 4 k-points) and 12 s (bands at 9 k-points) on 4 vCPUs (AMD EPYC).", "Gaussian-process model of a hybrid's correction to the bands, 3 runs: 1 to 2 s each on 4 vCPUs, summing to 4 s.", "HSE06+SOC single point with band energies, 2 runs (6 atoms, 45 k-points, light settings): 51 s (bands at 28 k-points) and 60 s (bands at 20 k-points) on 16 vCPUs (AMD EPYC).", "BoltzTraP2, band interpolation and Boltzmann transport (6 atoms, 20 bands, 65 irreducible k-points): 7 s on 4 vCPUs (Intel Xeon).", "BoltzTraP2, band interpolation and search for valleys (6 atoms, 20 bands, 65 irreducible k-points): 3 s on 4 vCPUs (Intel Xeon).", "Together these used 39 vCPU-minutes."]}}